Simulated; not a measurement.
{"formula": "Bi2OSe2", "space_group": "Cmc2_1", "property": "band gap under pressure", "method": {"name": "r²SCAN+rVV10, from cells of slightly less and more volume with the shape and atoms relaxed, at 0 K", "program": "dft", "known_error": "In our tests of r²SCAN on nine mostly stiff crystals without moments, the gap's dE/d ln V was on average 1.0 eV from the measured one and its dE/dP 7 meV per GPa, though a soft crystal's error per GPa can be many times that."}, "notes": ["The remaining notes are on the crystal's structure and ground state.", "Without spin–orbit coupling, the gap in r²SCAN+rVV10 of a compound of Pb, Bi or Po can be far wider than the real one, as it is in PbTe and Bi₂Te₃.", "With spin–orbit coupling a gap in r²SCAN+rVV10 is usually too narrow, so it needn't be nearer the real one than the gap without."], "caution": "Some of these results are doubtful; see the notes after them.", "structure": {"cell": {"a": 3.993, "b": 15.716, "c": 7.801}, "sites": [["Bi", "4a", 0, 0.0568, 0], ["Bi", "4a", 0, 0.3316, 0.1551], ["O", "4a", 0, 0.1012, 0.7345], ["Se", "4a", 0, 0.2946, 0.5158], ["Se", "4a", 0, 0.4493, 0.8673]], "relaxed_in": "r²SCAN+rVV10", "starting_structure": "a calculated one from the Alexandria database"}, "values": {"gap_slope_with_pressure_meV_per_GPa": -4.3, "gap_slope_with_log_volume_eV": 0.2, "least_direct_gap_slope_with_log_volume_eV": 1.77, "hydrostatic_bulk_modulus_GPa": 45.4}, "ground_state": {"method": "r²SCAN+rVV10", "program": "dft", "energy_above_hull_meV_per_atom": 70, "band_gap_eV": 1.32, "band_gap_with_spin_orbit_eV": 0.58, "magnetic_order": "none"}, "notes_on_the_results": {"notes": ["With 2% less and more volume (steps of 0.02 in ln V), and the shape and atoms relaxed, the pressure changes by +0.96 and −0.85 GPa, which is a bulk modulus of 45.4 GPa. Each 1% of volume changes a by 0.23%, b by 0.29% and c by 0.48%.", "The r²SCAN+rVV10 gap changes by −5 meV when squeezed and by +3 meV when stretched, so dE/d ln V is 0.20 eV and dE/dP is −4.3 meV per GPa.", "The least direct gap changes by −36 meV when squeezed and by +35 meV when stretched, so its dE/d ln V is 1.77 eV and its dE/dP is −39.1 meV per GPa.", "A slope of under 1 eV in the volume is within the method's error, so even its sign is unsure.", "Spin–orbit coupling more than halves the gap in r²SCAN+rVV10, so these values, which leave it out, may be far off.", "The remaining notes are on the crystal's structure and ground state.", "Another structure of this formula, one from the Materials Project in space group P4/nmm, lies 37 meV per atom below the crystal."]}, "run_times": {"this_property": ["r²SCAN+rVV10 relaxation in a fixed cell, 6 runs (10 atoms, 160 k-points): from 20 s (4 steps) to 43 s (6 steps) on 16 vCPUs (AMD EPYC), summing to 3.0 min.", "r²SCAN+rVV10 single point with band energies, 3 runs (10 atoms, bands at 30 k-points): from 19 s (40 k-points) to 20 s (48 k-points) on 4 vCPUs (AMD EPYC), summing to 58 s.", "Together these used 51 vCPU-minutes."]}}